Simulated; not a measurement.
{"material": "ErAs on GaN(0001)", "family": "contacts to nitride semiconductors", "design": {"semiconductor": "GaN", "face": "(0001)", "contact": "ErAs"}, "name": "ErAs on GaN(0001)", "semiconductor": "GaN", "semiconductor_face": "(0001)", "contact": "ErAs", "contact_structure": "rock salt", "contact_space_group": "Fm-3m", "spin": "none, so any magnetic order is left out", "terminating_element": null, "segregated_element": null, "method": "Periodic cells of alternating semiconductor and contact, each with two interfaces and its own orientation of the contact, which takes the strain. The learned potential PET-MAD chose each cell's endings and arrangement. Our DFT code then relaxed all but the semiconductor's middle in r²SCAN (PAW, 480 eV). A barrier joins r²SCAN's Fermi level to the bulk's HSE06 band edges through the electrostatic potential in that middle, with spin–orbit coupling in the valence edge. It is the named face's, and the interface energy is the mean of that face's and the opposite one's. The interface energy is against the bulk semiconductor and the strained contact, whose strain energy is the learned potential's, at the chemical potentials given, which are in the middle of any range that is left free, and against the pure element for any added atoms. That with no reservoir has each cell at the potentials that favour it least, of those that the two crystals allow. A relaxation has settled once its forces are under 0.12 eV/Å and the next step promises under 0.03 eV, or once they are under 0.35 eV/Å and two steps have gained under 0.03 eV.", "check_against_measurements": {"summary": "This method failed its comparison with measurements on such contacts. Against published electron barriers of 13 contacts on GaN and AlN, it was 1.16 eV off (root mean square), though studies of n-type and p-type layers differ by more than that among themselves. Within one study, the difference between two contacts was 1.00 eV off, which is worse than the 0.42 eV of predicting none. AlGaN₂, BN, most compounds and interface energies are unchecked. That comparison came before the search was made to favour stoichiometric faces, and a rerun of most of its cases was still worse than predicting none. The calculated gaps of GaN and AlN are 3.15 and 5.61 eV, against a measured 3.43 (Liu et al., MRS Proceedings) and 6.02 (Physical Review B 82, 075208, 2010). So these values are this method's, and aren't known to be a real contact's.", "properties": {}}, "known_limit": "Where our DFT code holds a lanthanide's 4f shell in the core, it uses pslibrary's PAW files with an added f projector. That projector was set by agreement with VASP, so a repeat in VASP isn't wholly independent.", "notes": ["with one cell, the barrier is that of the arrangement found, and another search could give a different one", "on this polar face the barrier is rough, as the potential's slope in the semiconductor's middle is followed in a straight line to the face", "arsenic's chemical potential is against its layers as r²SCAN relaxed them, which lie much further apart than in grey arsenic", "the 4f electrons of Er are held in the core, as for a trivalent atom", "every interface is clean and at 0 K; the search lets the outer 3 to 4 Å of each crystal mix, which for a reactive metal can take up most or all of the contact, as that may be only 11 Å thick", "the search is short and can miss the lowest arrangement, and the barriers have no image lowering or band bending", "the k-mesh is shifted to leave out the zone's centre, so states at a band's very edge aren't sampled; a negative barrier means that the Fermi level lies in the band, and its size is rough", "VASP supplied the band edges' small steps from the k-mesh to the true extrema, and the spin–orbit shift", "the learned potential was given Y in place of Er", "in choosing the cells, any more or less N than a stoichiometric face has was priced at whichever end of the semiconductor's range of chemical potentials favours it least", "the search could add or remove outer atoms, so the element that meets the contact needn't be the one that usually ends this face"], "caution": "Some of these results are doubtful; see the notes after them.", "electron_barrier_eV": -0.11, "hole_barrier_eV": 3.27, "hse06_band_gap_eV": 3.15, "interface_energy_J_per_m2": 1.55, "interface_energy_with_no_reservoir_J_per_m2": 2.65, "values_are": "means over the cells", "cells_without_a_result": 0, "barrier_standard_error_eV": 0.27, "barrier_standard_error_is": "from the 0.27 eV by which such a contact's cells usually scatter", "chemical_potentials_against_the_elements_eV": {"Ga": -0.65, "N": -0.65, "Er": -1.8, "As": -1.8}, "cells": [{"contact_face": "(111)", "contact_strains_percent": [3.8, 3.8], "area_angstrom2": 61.6, "formula": "As16Er20Ga61N63", "electron_barrier_eV": -0.11, "hole_barrier_eV": 3.27, "interface_energy_J_per_m2": 1.55, "rough_electron_barrier_at_the_opposite_face_eV": 0.88, "depth_of_the_deepest_atom_whose_bonding_differs_from_the_bulks_angstrom": 5.4, "k_mesh": [4, 4, 1], "largest_force_eV_per_angstrom": 0.048, "relaxation_settled": true, "thickest_mixed_layer_angstrom": 0.0, "contact_atoms": 36, "contact_atoms_over_3.6_angstrom_from_the_semiconductors": 23, "structure_from_the_learned_potential": {"lattice_angstrom": [[-1.594, 8.284, 0.0], [-6.377, -5.523, 0.0], [1.118, -0.815, 38.411]], "species": ["As", "As", "As", "As", "Er", "Er", "Er", "Er", "N", "N", "N", "N", "N", "N", "N", "Ga", "Ga", "Ga", "Ga", "Ga", "Ga", "Ga", "N", "N", "N", "N", "N", "N", "N", "Ga", "Ga", "Ga", "Ga", "Ga", "Ga", "Ga", "N", "N", "N", "N", "N", "N", "N", "Ga", "Ga", "Ga", "Ga", "Ga", "Ga", "Ga", "N", "N", "N", "N", "N", "N", "N", "Ga", "Ga", "Ga", "Ga", "Ga", "Ga", "Ga", "N", "N", "N", "N", "N", "N", "N", "Ga", "Ga", "Ga", "Ga", "Ga", "Ga", "Ga", "N", "N", "N", "N", "N", "N", "N", "Ga", "Ga", "Ga", "Ga", "Ga", "Ga", "Ga", "N", "N", "N", "N", "N", "N", "N", "Ga", "Ga", "Ga", "Ga", "Ga", "Ga", "Ga", "Ga", "Ga", "Ga", "N", "N", "N", "N", "N", "N", "Ga", "N", "Ga", "Ga", "Ga", "Ga", "Ga", "Ga", "Ga", "N", "Ga", "N", "N", "N", "N", "N", "N", "Er", "Er", "Er", "Er", "As", "As", "As", "As", "Er", "Er", "Er", "Er", "As", "As", "As", "As", "Er", "Er", "Er", "Er", "As", "As", "As", "As", "Er", "Er", "Er", "Er"], "cartesian_positions_angstrom": [[-1.585, 4.596, -14.262], [-3.926, -2.36, -14.25], [-0.778, 0.522, -14.251], [-4.841, 1.809, -14.248], [-3.182, -0.014, -12.88], [-6.362, -2.661, -12.551], [-3.881, 4.067, -12.546], [-7.273, 1.327, -12.548], [-3.224, 5.494, -10.827], [-6.38, 0.05, -10.822], [-1.548, 2.742, -10.825], [-4.88, -2.771, -10.727], [-7.91, 2.682, -10.73], [-4.739, 2.852, -10.726], [-3.186, -0.0, -10.681], [-1.59, 4.602, -10.106], [-1.577, -0.959, -10.086], [-3.158, 1.872, -10.084], [-4.821, -0.911, -10.085], [-6.265, 1.888, -9.967], [-4.873, 4.675, -9.968], [-6.389, -3.798, -9.966], [-1.592, 4.603, -8.152], [-1.586, -0.931, -8.131], [-4.793, -0.918, -8.13], [-3.178, 1.852, -8.129], [-6.351, 1.844, -8.061], [-4.793, 4.623, -8.062], [-6.385, -3.702, -8.06], [-3.186, 0.001, -7.493], [-6.376, -0.01, -7.46], [-1.601, 2.77, -7.459], [-3.175, 5.528, -7.46], [-4.756, 2.769, -7.437], [-1.599, 8.261, -7.437], [-4.797, -2.742, -7.437], [-4.785, -2.757, -5.5], [-6.378, -0.003, -5.515], [-3.187, 0.0, -5.532], [-4.776, 2.763, -5.5], [-0.001, -0.004, -5.5], [-1.595, 2.766, -5.514], [-3.183, 5.522, -5.515], [-6.378, -3.681, -4.866], [-1.593, 4.603, -4.864], [-4.779, -0.914, -4.867], [-6.374, 1.839, -4.866], [-1.598, -0.921, -4.867], [-3.184, 1.837, -4.867], [-4.779, 4.606, -4.866], [-6.377, -3.682, -2.917], [-1.594, 4.602, -2.917], [-4.783, -0.92, -2.917], [-6.377, 1.841, -2.917], [-1.594, -0.92, -2.917], [-3.188, 1.841, -2.917], [-4.783, 4.602, -2.917], [-4.783, -2.761, -2.277], [-6.377, 0.0, -2.277], [-3.188, 0.0, -2.277], [-4.783, 2.761, -2.277], [0.0, 0.0, -2.277], [-1.594, 2.761, -2.277], [-3.188, 5.522, -2.277], [-4.783, -2.761, -0.32], [-6.377, 0.0, -0.32], [-3.188, 0.0, -0.32], [-4.783, 2.761, -0.32], [0.0, 0.0, -0.32], [-1.594, 2.761, -0.32], [-3.188, 5.522, -0.32], [-6.377, -3.682, 0.32], [-1.594, 4.602, 0.32], [-4.783, -0.92, 0.32], [-6.377, 1.841, 0.32], [-1.594, -0.92, 0.32], [-3.188, 1.841, 0.32], [-4.783, 4.602, 0.32], [-6.377, -3.682, 2.277], [-1.594, 4.602, 2.277], [-4.783, -0.92, 2.277], [-6.377, 1.841, 2.277], [-1.594, -0.92, 2.277], [-3.188, 1.841, 2.277], [-4.783, 4.602, 2.277], [-4.783, -2.761, 2.917], [-6.377, 0.0, 2.917], [-3.188, 0.0, 2.917], [-4.783, 2.761, 2.917], [0.0, 0.0, 2.917], [-1.594, 2.761, 2.917], [-3.188, 5.522, 2.917], [-4.809, -2.807, 4.929], [-6.376, 0.042, 5.007], [-3.236, -0.035, 4.93], [-4.706, 2.772, 4.766], [-0.032, 0.017, 4.945], [-1.601, 2.742, 4.971], [-3.161, 5.58, 4.841], [-6.384, -3.698, 5.668], [-1.618, 4.602, 5.281], [-4.808, -0.998, 5.581], [-6.316, 1.998, 5.512], [-1.628, -0.896, 5.575], [-3.236, 1.807, 5.552], [-4.753, 4.57, 5.531], [-6.637, -0.097, 7.934], [-3.742, 5.275, 7.672], [-5.26, 2.783, 7.677], [-6.615, -3.775, 7.694], [-5.052, -1.081, 7.62], [-3.493, 1.777, 7.532], [-1.923, 4.533, 8.126], [-1.878, -1.022, 7.606], [-6.633, 1.662, 8.541], [-1.919, 2.562, 8.303], [-5.138, 4.447, 8.704], [-3.524, -0.049, 8.22], [-0.341, -0.086, 8.385], [-5.197, -2.808, 8.661], [-1.971, 4.563, 10.187], [-2.034, -1.04, 10.563], [-6.731, 1.683, 10.482], [-3.556, 1.722, 10.897], [-2.037, 2.652, 10.32], [-5.124, 4.502, 10.591], [-3.61, -0.068, 10.228], [-2.037, 8.188, 10.405], [-5.221, -2.826, 10.713], [-5.192, 2.638, 11.15], [-3.502, 5.443, 11.005], [-6.944, -0.073, 11.168], [-6.91, -3.834, 11.774], [-5.036, -0.945, 11.924], [-2.095, 5.621, 12.92], [-5.239, 2.866, 13.331], [-3.46, 0.912, 13.901], [-6.837, -1.802, 14.189], [-7.76, 2.456, 14.252], [-4.504, 5.251, 14.381], [-2.1, -0.792, 15.912], [-5.296, -3.526, 15.936], [-2.8, 3.319, 15.923], [-6.066, 0.481, 15.915], [-1.28, 1.482, 17.556], [-4.466, -1.261, 17.55], [-2.057, 5.624, 17.539], [-5.249, 2.832, 17.485], [-4.456, 5.15, 19.196], [-7.634, 2.39, 19.188], [-3.668, 1.027, 19.195], [-6.852, -1.739, 19.209], [-2.064, -0.825, 20.848], [-5.255, -3.591, 20.852], [-2.868, 3.326, 20.86], [-6.045, 0.559, 20.862], [-5.253, 2.856, 22.5], [-2.048, 5.624, 22.47], [-4.459, -1.303, 22.471], [-1.278, 1.49, 22.473]]}, "structure_relaxed_in_r2scan": {"lattice_angstrom": [[-1.594, 8.284, 0.0], [-6.377, -5.523, 0.0], [1.108, -0.906, 37.971]], "species": ["As", "As", "As", "As", "Er", "Er", "Er", "Er", "N", "N", "N", "N", "N", "N", "N", "Ga", "Ga", "Ga", "Ga", "Ga", "Ga", "Ga", "N", "N", "N", "N", "N", "N", "N", "Ga", "Ga", "Ga", "Ga", "Ga", "Ga", "Ga", "N", "N", "N", "N", "N", "N", "N", "Ga", "Ga", "Ga", "Ga", "Ga", "Ga", "Ga", "N", "N", "N", "N", "N", "N", "N", "Ga", "Ga", "Ga", "Ga", "Ga", "Ga", "Ga", "N", "N", "N", "N", "N", "N", "N", "Ga", "Ga", "Ga", "Ga", "Ga", "Ga", "Ga", "N", "N", "N", "N", "N", "N", "N", "Ga", "Ga", "Ga", "Ga", "Ga", "Ga", "Ga", "N", "N", "N", "N", "N", "N", "N", "Ga", "Ga", "Ga", "Ga", "Ga", "Ga", "Ga", "Ga", "Ga", "Ga", "N", "N", "N", "N", "N", "N", "Ga", "N", "Ga", "Ga", "Ga", "Ga", "Ga", "Ga", "Ga", "N", "Ga", "N", "N", "N", "N", "N", "N", "Er", "Er", "Er", "Er", "As", "As", "As", "As", "Er", "Er", "Er", "Er", "As", "As", "As", "As", "Er", "Er", "Er", "Er", "As", "As", "As", "As", "Er", "Er", "Er", "Er"], "cartesian_positions_angstrom": [[-1.59, 4.593, -14.152], [-3.94, -2.358, -14.142], [-0.78, 0.51, -14.148], [-4.841, 1.818, -14.15], [-3.188, -0.007, -12.875], [-6.377, -2.69, -12.548], [-3.909, 4.098, -12.549], [-7.237, 1.338, -12.549], [-3.236, 5.483, -10.794], [-6.387, 0.062, -10.791], [-1.536, 2.738, -10.791], [-4.893, -2.777, -10.702], [-7.902, 2.676, -10.705], [-4.742, 2.863, -10.706], [-3.188, -0.001, -10.682], [-1.594, 4.602, -10.123], [-1.575, -0.96, -10.107], [-3.164, 1.876, -10.106], [-4.827, -0.916, -10.105], [-6.268, 1.888, -9.968], [-4.878, 4.674, -9.972], [-6.392, -3.8, -9.967], [-1.594, 4.602, -8.134], [-1.59, -0.931, -8.121], [-4.793, -0.919, -8.12], [-3.182, 1.85, -8.12], [-6.352, 1.843, -8.046], [-4.797, 4.622, -8.048], [-6.388, -3.705, -8.044], [-3.188, -0.0, -7.504], [-6.377, -0.012, -7.47], [-1.604, 2.768, -7.47], [-3.178, 5.528, -7.471], [-4.757, 2.768, -7.445], [-1.601, 8.258, -7.444], [-4.801, -2.743, -7.445], [-4.787, -2.757, -5.494], [-6.379, -0.004, -5.509], [-3.188, -0.0, -5.526], [-4.776, 2.763, -5.494], [-0.001, -0.006, -5.493], [-1.596, 2.765, -5.509], [-3.184, 5.522, -5.509], [-6.381, -3.682, -4.875], [-1.594, 4.602, -4.872], [-4.781, -0.915, -4.876], [-6.374, 1.837, -4.874], [-1.6, -0.922, -4.875], [-3.184, 1.836, -4.876], [-4.781, 4.606, -4.875], [-6.377, -3.682, -2.917], [-1.594, 4.602, -2.917], [-4.783, -0.92, -2.917], [-6.377, 1.841, -2.917], [-1.594, -0.92, -2.917], [-3.188, 1.841, -2.917], [-4.783, 4.602, -2.917], [-4.783, -2.761, -2.277], [-6.377, 0.0, -2.277], [-3.188, 0.0, -2.277], [-4.783, 2.761, -2.277], [0.0, 0.0, -2.277], [-1.594, 2.761, -2.277], [-3.188, 5.522, -2.277], [-4.783, -2.761, -0.32], [-6.377, 0.0, -0.32], [-3.188, 0.0, -0.32], [-4.783, 2.761, -0.32], [0.0, 0.0, -0.32], [-1.594, 2.761, -0.32], [-3.188, 5.522, -0.32], [-6.377, -3.682, 0.32], [-1.594, 4.602, 0.32], [-4.783, -0.92, 0.32], [-6.377, 1.841, 0.32], [-1.594, -0.92, 0.32], [-3.188, 1.841, 0.32], [-4.783, 4.602, 0.32], [-6.377, -3.682, 2.277], [-1.594, 4.602, 2.277], [-4.783, -0.92, 2.277], [-6.377, 1.841, 2.277], [-1.594, -0.92, 2.277], [-3.188, 1.841, 2.277], [-4.783, 4.602, 2.277], [-4.783, -2.761, 2.917], [-6.377, 0.0, 2.917], [-3.188, 0.0, 2.917], [-4.783, 2.761, 2.917], [0.0, 0.0, 2.917], [-1.594, 2.761, 2.917], [-3.188, 5.522, 2.917], [-4.808, -2.812, 4.912], [-6.368, 0.027, 4.952], [-3.236, -0.038, 4.916], [-4.705, 2.794, 4.768], [-0.038, 0.009, 4.909], [-1.603, 2.734, 4.957], [-3.129, 5.596, 4.8], [-6.387, -3.723, 5.665], [-1.609, 4.602, 5.264], [-4.818, -1.005, 5.582], [-6.315, 1.994, 5.571], [-1.626, -0.905, 5.582], [-3.255, 1.805, 5.56], [-4.712, 4.601, 5.529], [-6.64, -0.164, 8.03], [-3.748, 5.201, 7.658], [-5.312, 2.629, 7.732], [-6.634, -3.837, 7.681], [-5.068, -1.128, 7.597], [-3.502, 1.713, 7.528], [-1.923, 4.459, 8.144], [-1.873, -1.067, 7.595], [-6.665, 1.578, 8.658], [-1.936, 2.488, 8.334], [-5.152, 4.343, 8.679], [-3.524, -0.114, 8.227], [-0.347, -0.147, 8.419], [-5.198, -2.884, 8.63], [-2.018, 4.488, 10.202], [-2.074, -1.102, 10.6], [-6.792, 1.632, 10.579], [-3.576, 1.617, 11.002], [-2.08, 2.572, 10.318], [-5.16, 4.424, 10.591], [-3.652, -0.149, 10.202], [-2.096, 8.149, 10.414], [-5.267, -2.89, 10.657], [-5.226, 2.58, 11.178], [-3.533, 5.377, 11.0], [-6.98, -0.164, 11.172], [-6.933, -3.871, 11.737], [-5.086, -1.029, 11.859], [-2.098, 5.524, 12.924], [-5.248, 2.771, 13.327], [-3.393, 0.857, 13.689], [-6.822, -1.868, 14.107], [-7.77, 2.377, 14.14], [-4.531, 5.175, 14.258], [-2.11, -0.877, 15.78], [-5.316, -3.605, 15.839], [-2.782, 3.229, 15.817], [-6.104, 0.378, 15.836], [-1.292, 1.386, 17.369], [-4.47, -1.347, 17.369], [-2.082, 5.54, 17.356], [-5.25, 2.737, 17.276], [-4.466, 5.06, 18.967], [-7.649, 2.302, 18.969], [-3.678, 0.936, 18.976], [-6.864, -1.826, 18.997], [-2.074, -0.916, 20.571], [-5.266, -3.681, 20.57], [-2.883, 3.238, 20.583], [-6.056, 0.472, 20.588], [-5.264, 2.775, 22.155], [-2.059, 5.539, 22.131], [-4.472, -1.386, 22.13], [-1.288, 1.406, 22.131]]}}], "notes_on_the_results": {"notes": ["at electron barriers under 0.29 eV the Fermi level is inside r²SCAN's own conduction band, whose electrons may hold the barrier up", "the search could add or remove atoms at the chemical potentials given, as if from a reservoir, and the interface energy includes what that gained; had the two crystals been their only source, with pure elements left over, the same cells would give 2.65 J/m², or less if those elements reacted in turn"]}, "run_times": ["structure search with the learned potential PET-MAD, 2 runs (160 to 182 atoms): 915 to 982 s each on 16 vCPUs (AMD EPYC).", "r²SCAN relaxation in our DFT code (160 atoms): 269 s on 16 vCPUs (AMD EPYC).", "r²SCAN single point in our DFT code (160 atoms): 997 s on 16 vCPUs (AMD EPYC)."]}